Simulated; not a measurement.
{"formula": "MgO", "space_group": "Pm-3m", "property": "band gap", "method": {"name": "HSE06, without phonons or spin–orbit coupling, but for the values that name the coupling", "program": "dft", "known_error": "In our tests on four oxides of alkali or alkaline-earth metals to which it gave over 4 eV, HSE06 was 1.0 to 1.7 eV narrower than the measured band gap."}, "notes": ["In hindsight, the tests on four oxides probably overstate HSE06's error by about a fifth, since for Li₂O and CaO they set its indirect gap against a measured one that is probably direct. With its direct gaps for those two, HSE06 is about 0.8 to 1.35 eV too narrow."], "values": {"band_gap_eV": 4.19, "gap_type": "indirect", "valence_top_at": "M", "conduction_bottom_at": "Γ", "least_direct_gap_eV": 5.29, "least_direct_gap_at": "Γ", "band_gap_with_spin_orbit_eV": 4.19}, "measured": ["Measured on MgO (phase not stated): band gap 7.8 eV (bulk value, approximate).", "Measured on MgO (Fm-3m): band gap 7.77 eV (reflectance).", "Measured on MgO (Fm-3m): band gap 7.8 eV (direct).", "Measured on MgO (Fm-3m): band gap 7.67 eV (ground-state structure, not zinc-blende; at Γ).", "Measured on MgO (Fm-3m): band gap 7.77 eV.", "Measured on MgO (Fm-3m): band gap 7.8 eV."], "structure": {"cell": {"a": 2.623}, "sites": [["Mg", "1a", 0, 0, 0], ["O", "1b", 0.5, 0.5, 0.5]], "relaxed_in": "r²SCAN", "starting_structure": "a calculated one from the Open Quantum Materials Database"}, "ground_state": {"method": "r²SCAN", "program": "dft", "energy_above_hull_meV_per_atom": 810, "band_gap_eV": 3.49, "magnetic_order": "none"}, "notes_on_the_results": {"notes": ["Spin–orbit coupling doesn't change the gap in r²SCAN on this structure, and so is taken not to change HSE06's.", "The remaining notes are on the crystal's structure and ground state.", "The crystal lies 810 meV per atom above another structure of this formula, a measured one (COD 9006768) in space group Fm-3m."]}, "run_times": {"this_property": ["HSE06 single point with band energies (2 atoms, 7×7×7 k-mesh, bands at 1 k-point): 3 s on 16 vCPUs (AMD EPYC).", "r²SCAN+SOC single point with band energies (2 atoms, 500 k-points, with a search for the band edges over many further k-points): 5 s on 4 vCPUs (AMD EPYC).", "Together these used 68 vCPU-seconds.", "Of these, the runs added for a study of the band edges with spin–orbit coupling (methods run: r²SCAN+SOC) used 20 vCPU-seconds.", "A calculation may also rest on runs that weren't added for it."]}}